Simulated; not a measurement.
{"subject": "Diffusion of one P adatom on bare θ-TaN(0001), ending in Ta", "series": ["Adatoms on bare θ-TaN(0001), ending in Ta, in which the adatom changes", "P adatoms on bare faces of compounds and semiconductors, in which the substrate changes"], "substrate": "The cell has Ta₄₈N₃₆ and one adatom, in 10.15 × 10.15 Å at 120°, and is 24.1 Å high. The slab was cut from the bulk crystal, with 7 atomic layers, and Ta outermost on both sides. The lowest 3 are held at the bulk's places. Its lattice constants are r²SCAN+rVV10's. θ-TaN has the structure of WC, and isn't the usual hexagonal phase, ε. Barrier films are mostly cubic or amorphous. The clean slab was relaxed in each semilocal method, also from one random shake, which found nothing lower by over 0.02 eV.", "method": {"rev-vdW-DF2": "Plane-wave PAW in the DFT code, with a cutoff of 510 eV (the middle of a smooth one), 3 × 3 k-points centred on Γ, Gaussian smearing of 0.15 eV extrapolated to zero, and a dipole correction. Sites and saddles were run without spin, unless a test of each found a lower magnetic state. Each site and saddle is converged to 0.03 eV/Å on DFT's own forces, and each saddle's DFT curvature along its path is negative or nearly zero, unless a doubt says otherwise. Forces had an SCF tolerance of 1e-6 eV an atom, which is looser than the default. Each energy had the default, and the program's search for lower electronic states. In a magnetic slab that search keeps the order of the slab's moments.", "r²SCAN+rVV10": "Converged in the same way in the same cell, with a cutoff of 510 eV. Its points began at rev-vdW-DF2's, and it had no search of its own for other sites or paths.", "RPBE": "Converged in the same way in the same cell, with a cutoff of 510 eV. Its points began at rev-vdW-DF2's, and it had no search of its own for other sites or paths.", "search": "The learned potential PET-MAD-S v1.6.0 and then PET-OMat-S v1.0.0, corrected to this case's 12 rev-vdW-DF2 points, proposed the structures. From 6 unlike places it found 1 site and traced 1 path between sites. Exchange with the surface's atoms isn't covered. Every energy here is DFT's, but which sites a saddle joins, and the stability of each point in other directions, rest on that corrected potential.", "left_out": "The energies have no zero-point or thermal part, and no spin–orbit coupling. The cell is neutral, and the surface has no defects but those named."}, "known_errors": ["Against 87 measured barriers on flat faces, mostly of metals, r²SCAN+rVV10's median error is 26% (0.08 eV), more often too high than too low, which misses our mark of 20%. Between cases that share an adatom or a substrate and differ by over 0.1 eV, it has the right order in 169 of 186 pairs, with a mean error of 47% of the mean difference. The measurements have errors too, and those of different laboratories sometimes differ severalfold. Only 9 of them aren't on metals (Ge(001), Si(001), TiO2(110), graphene), and there the median error is 31% (0.09 eV), or 26% in PBEsol.", "Against 26 measured adsorption energies of metal atoms, nearly all on metals, r²SCAN+rVV10's median error is 26% (0.53 eV; always guessing the measured median gives 15%), and it binds too strongly in 21. That misses our mark of 10%.", "A harder search from other starts, begun on another potential, was made for 19 random cases of this sort (4 slower ones, on the less symmetric faces above all, had not ended, and may do worse). It changed 1 of 18 barriers by over 0.03 eV (+0.12 eV), and 3 more had a value in only one of the searches. Rearranged structures are only met by chance, and it met one over 0.1 eV below the usual search's lowest in 4 of those cases. In one its lowest site was 0.1 eV (3%) lower.", "Thicker or wider slabs of this sort weren't tried with an adatom."], "meanings": "An adsorption energy is from the clean slab and the free atom, and is negative where the atom binds. A barrier for hopping is the highest saddle on the lowest route that was found from the adatom's lowest site to a copy of it, less that site's energy. A structure counts as rearranged, and not as a site, if an atom of the slab has left its place, or if the adatom lies over 2 Å below where it would touch the slab from above (by covalent radii).", "doubts": ["Some of these results are doubtful; see the notes after them."], "energies_eV": {"barrier for hopping, in the easiest direction": {"rev-vdW-DF2": 0.739, "r²SCAN+rVV10": 0.639, "RPBE": 0.678}, "adsorption energy": {"rev-vdW-DF2": -6.158, "r²SCAN+rVV10": -6.235, "RPBE": -5.621}}, "agreement_between_methods": ["The barrier for hopping spans 0.100 eV among these 3 methods, or 15% of their mean size.", "The adsorption energy spans 0.614 eV among these 3 methods, or 10% of their mean size.", "They agree on the sign of each energy that more than one of them gives."], "rates_per_second": {"about": "At 25, 100, 250 and 400 °C, for crossing one copy of that saddle from the site that its barrier counts from, by transition-state theory with no tunnelling or recrossing. Every method takes rev-vdW-DF2's prefactors, which treat the adatom alone, on a held slab, as a quantum harmonic oscillator. The prefactors haven't been checked against measurements, and an error of 0.1 eV in a barrier changes a rate 49-fold at 25 °C and 5.6-fold at 400 °C.", "hopping, in the easiest direction": {"prefactor": "5.5e12, 5.4e12, 5.4e12, 5.3e12 (from vibrations of 5.2, 5.2 and 10.3 THz at the site, and 5.1 and 10.3 THz across the saddle)", "rev-vdW-DF2": "1.8e0, 5.7e2, 4.1e5, 1.6e7", "r²SCAN+rVV10": "8.6e1, 1.3e4, 3.7e6, 8.8e7", "RPBE": "1.9e1, 3.8e3, 1.6e6, 4.5e7", "fastest_over_slowest": "49, 22, 9.2, 5.6"}}, "routes_in_rev-vdW-DF2": {"barrier for hopping, in the easiest direction": "Routes of this height span the whole plane. On the corrected potential one of them has 1 move, of 2.9 Å, and advances by (0.0, -2.9) Å."}, "sites_and_saddles_in_rev-vdW-DF2": {"lowest site": {"nearest_neighbours_A": "2 Ta at 2.50, 1 Ta at 2.51", "height_over_the_clean_slab's_outermost_atom_A": 1.83, "most_displaced_atom_of_the_slab": "Ta, by 0.05 Å", "adatom's_Bader_charge_e": -0.96, "adatom's_Hirshfeld_moment_muB": 0.0, "change_in_the_work_function_eV": 0.13, "atoms_around_the_adatom_A": "P 0.00 0.00 0.00; Ta 1.73 0.00 -1.81; Ta -0.87 -1.50 -1.81; Ta -0.87 1.50 -1.81; N 0.00 0.00 -3.26; Ta -3.38 0.00 -1.83; Ta 1.69 2.92 -1.83; Ta 1.69 -2.92 -1.83"}, "saddle of the hop": {"energy_over_the_lowest_site_eV": 0.739, "nearest_neighbours_A": "1 Ta at 2.41, 2 Ta at 2.61", "height_over_the_clean_slab's_outermost_atom_A": 1.9, "most_displaced_atom_of_the_slab": "Ta, by 0.05 Å", "adatom's_Bader_charge_e": -0.97, "adatom's_Hirshfeld_moment_muB": 0.0, "change_in_the_work_function_eV": 0.11, "adatom's_rough_share_of_the_motion_along_the_path": 0.93, "atoms_around_the_adatom_A": "P 0.00 0.00 0.00; Ta -1.49 0.00 -1.89; Ta 1.10 -1.44 -1.87; Ta 1.10 1.44 -1.87; N -0.61 1.46 -3.36; N -0.61 -1.46 -3.36; Ta -1.47 2.95 -1.91; Ta -1.47 -2.95 -1.91; N 1.93 0.00 -3.37; Ta 3.62 0.00 -1.92"}}, "clean_surface": {"work_function_eV": {"rev-vdW-DF2": 5.22, "r²SCAN+rVV10": 5.22, "RPBE": 4.92}, "top_layer's_d_band_centre_from_the_Fermi_level_eV": {"rev-vdW-DF2": {"Ta": 1.27}}, "largest_Hirshfeld_moment_of_an_atom_muB": {"rev-vdW-DF2": 0.0, "r²SCAN+rVV10": 0.32, "RPBE": 0.0}}, "free_atom": {"moment_muB": {"rev-vdW-DF2": 3.0, "r²SCAN+rVV10": 3.0, "RPBE": 3.0}}, "notes_on_the_results": {"doubts": ["For the clean slab, the program warned in r²SCAN+rVV10 that a lower magnetic order may exist.", "For the clean slab, the program warned in r²SCAN+rVV10 that it couldn't confirm the electronic state as the lowest.", "The clean slab is magnetic in r²SCAN+rVV10 (up to 0.32 μB on an atom), but not in rev-vdW-DF2 and RPBE. That magnetism may be an error of the functional, which its values then carry."]}, "run_times": ["r²SCAN+rVV10 relaxation of a clean slab (84 atoms): 3,736 s on 16 vCPUs (AMD EPYC).", "rev-vdW-DF2 relaxation of a clean slab, 2 runs (84 atoms): 76 to 416 s each on 16 vCPUs (AMD EPYC).", "search for sites and paths on the learned potential PET-MAD-S v1.6.0 (85 atoms): 65 s on 8 vCPUs (Intel Xeon).", "rev-vdW-DF2 single points that steer the search in the DFT code, 2 runs (85 atoms): 177 to 363 s each on 16 vCPUs (Intel Xeon).", "search for sites and paths on the learned potential PET-OMat-S v1.0.0, corrected to the DFT points so far, 2 runs (85 atoms): 162 to 237 s each on 8 vCPUs (AMD EPYC, Intel Xeon).", "rev-vdW-DF2 points that settle a minimum, and its search for lower states, in the DFT code (85 atoms): 670 s on 16 vCPUs (Intel Xeon).", "rev-vdW-DF2 points that settle a saddle, and its search for lower states, in the DFT code (85 atoms): 1,400 s on 16 vCPUs (AMD EPYC).", "rev-vdW-DF2 single point of a clean slab, with the search for lower states, in the DFT code (84 atoms): 363 s on 16 vCPUs (AMD EPYC).", "rev-vdW-DF2 states of a free atom in the DFT code (1 atoms): 55 s on 8 vCPUs (AMD EPYC 9755).", "rev-vdW-DF2 single points for the adatom's vibrations in the DFT code, 2 runs (85 atoms): 416 to 512 s each on 16 vCPUs (AMD EPYC 9755, Intel Xeon Platinum 8488C).", "r²SCAN+rVV10 single point of a clean slab, with the search for lower states, in the DFT code (84 atoms): 2,567 s on 16 vCPUs (AMD EPYC).", "r²SCAN+rVV10 states of a free atom in the DFT code (1 atoms): 63 s on 8 vCPUs (AMD EPYC).", "r²SCAN+rVV10 points that settle a minimum, and its search for lower states, in the DFT code (85 atoms): 3,946 s on 16 vCPUs (AMD EPYC 9755).", "r²SCAN+rVV10 points that settle a saddle, and its search for lower states, in the DFT code (85 atoms): 7,847 s on 16 vCPUs (AMD EPYC 9755).", "RPBE relaxation of a clean slab, 2 runs (84 atoms): 134 to 441 s each on 16 vCPUs (AMD EPYC).", "RPBE single point of a clean slab, with the search for lower states, in the DFT code (84 atoms): 514 s on 16 vCPUs (AMD EPYC).", "RPBE states of a free atom in the DFT code (1 atoms): 16 s on 8 vCPUs (AMD EPYC 9755).", "RPBE points that settle a minimum, and its search for lower states, in the DFT code (85 atoms): 897 s on 16 vCPUs (AMD EPYC 9755).", "RPBE points that settle a saddle, and its search for lower states, in the DFT code (85 atoms): 1,160 s on 16 vCPUs (AMD EPYC 9755)."]}